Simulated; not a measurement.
{"formula": "SiO2", "space_group": "Ia-3d", "property": "effective masses", "method": {"name": "r²SCAN without spin–orbit coupling or phonons, as the bare bands' conductivity masses, averaged over each edge's carriers at 300 K", "program": "The DFT code and BoltzTraP2 26.3.1", "known_error": "We have no test on bands as narrow as its holes', whose masses depend strongly on the functional, and whose real carriers often hop as small polarons, while in our tests the electrons' masses of 12 semiconductors were 8% off HSE06's."}, "notes": ["The distance to the next band is the least at one k-point, among the states within 0.1 eV of the edge.", "Coordinates of k are in the reciprocal axes of the conventional cell.", "The remaining notes are on the crystal's structure and ground state.", "The gap in r²SCAN is typically 20 to 30% too narrow, by our tests."], "caution": "The crystal's structure or ground state is in some doubt; see the notes after the results.", "structure": {"cell": {"a": 10.13}, "sites": [["Si", "24d", 0.375, 0, 0.25], ["O", "48g", 0.125, 0.2821, 0.9679]], "relaxed_in": "r²SCAN", "starting_structure": "a calculated one from the Open Quantum Materials Database"}, "values": {"electron_mass_mₑ": 0.55, "electron_density_of_states_mass_mₑ": 0.55, "effective_density_of_conduction_states_at_300_K_per_cm3": 1e+19, "conduction_bottom_at": "Γ", "distance_to_the_next_conduction_band_eV": 2.56, "hole_mass_mₑ": 7.7, "hole_density_of_states_mass_mₑ": 22, "effective_density_of_valence_states_at_300_K_per_cm3": 2.5e+21, "valence_top_at": "near k = (0.63, 0.37, 0.33)", "distance_to_the_next_valence_band_eV": 0.0}, "measured": ["Measured on SiO2 (amorphous): electron mass 0.5 m_e (film, tunnelling effective mass, thermally grown thin oxide, Fowler-Nordheim tunnelling)."], "ground_state": {"method": "r²SCAN", "program": "dft", "energy_above_hull_meV_per_atom": 14, "magnetic_order": "none"}, "notes_on_the_results": {"notes": ["The remaining notes are on the crystal's structure and ground state.", "The crystal lies 14 meV per atom above another structure of this formula, a measured one (COD 9005017) in space group P3_221."]}, "run_times": {"this_property": ["r²SCAN single point with band energies, 7 runs (36 atoms, 3×3×3 k-mesh): from 7 s (bands at 10 k-points) to 74 s (bands at 320 k-points) on 16 vCPUs (Intel Xeon), summing to 4.2 min.", "r²SCAN single point with band energies (36 atoms, 3×3×3 k-mesh, bands at 1 k-point): 16 s on 4 vCPUs (Intel Xeon).", "BoltzTraP2, band interpolation and Boltzmann transport (36 atoms, 13 bands, 238 irreducible k-points): 7 s on 4 vCPUs (Intel Xeon).", "Together these used 70 vCPU-minutes."]}}